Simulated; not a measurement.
{"formula": "Sr2Ni2Cu15", "space_group": "R-3m", "property": "relaxed structure and formation energy", "method": {"name": "r²SCAN", "program": "dft", "known_error": "On alloys and other crystals with few anions or none in our tests, it missed measured formation enthalpies by 0.05 eV per atom and volumes by 1.5% on average. Its competing phases and elements may have used any of our builds. Put on one zero, their energies agreed within 0.13 meV per atom in nine of ten, but about one magnetic run in fifty ended in another state."}, "notes": ["A learned potential took the relaxation's first steps, and DFT finished it. No distortion of lower symmetry was looked for, except any that an order of spins or orbitals brings, so the crystal may be unstable against one.", "The hull is built from a list of measured and predicted phases of these elements, in the same method. Most of those were relaxed by a learned potential and then loosely by DFT, which in a few left the potential's cell as it was.", "In our tests the cohesive energies of 22 transition metals missed by 0.4 eV per atom on average, and a compound carries its elements' errors in proportion.", "The states at the Fermi level are averaged over about 0.1 eV.", "A label such as Cu1 counts that element's sites, in the structure's order.", "The formation energy is relative to fcc Sr (ferromagnetic in r²SCAN, unlike the real metal; the moments lower that metal by about 8 meV per Sr atom), ferromagnetic fcc Ni and fcc Cu.", "Our list of phases has no other structure of this formula, so none was compared."], "structure": {"cell": {"a": 8.588, "c": 12.392}, "sites": [["Sr", "6c", 0, 0, 0.3411], ["Ni", "6c", 0, 0, 0.0944], ["Cu", "9d", 0.5, 0, 0.5], ["Cu", "18f", 0.284, 0, 0], ["Cu", "18h", 0.162, 0.838, 0.177]], "relaxed_in": "r²SCAN", "before_relaxation": {"source": "a calculated one from the Alexandria database", "space_group": "R-3m", "cell": {"a": 8.678, "c": 12.585}, "sites": [["Sr", "6c", 0, 0, 0.3408], ["Ni", "6c", 0, 0, 0.0944], ["Cu", "9d", 0.5, 0, 0.5], ["Cu", "18f", 0.2857, 0, 0], ["Cu", "18h", 0.1625, 0.8375, 0.1772]]}}, "values": {"formation_energy_eV_per_atom": -0.004, "energy_above_hull_meV_per_atom": 46, "cohesive_energy_eV_per_atom": 3.76, "band_gap_eV": 0.0, "states_at_fermi_level_per_eV_per_atom": 0.39, "unenhanced_sommerfeld_coefficient_mJ_per_K2_per_mol_of_atoms": 0.92, "density_g_per_cm3": 7.84, "volume_Å3_per_atom": 13.89, "magnetic_order": "none", "dimensions_of_bonding": 3, "is_polar": false, "nearest_neighbours_Å": {"Ni–Ni": 2.34, "Cu–Cu": 2.43, "Sr–Ni": 3.06}, "neighbours": {"Sr": "1 Ni at 3.06 Å and 18 Cu at 3.10 to 3.30 Å", "Ni": "1 Ni at 2.34 Å, 12 Cu (3 at 2.62, 3 at 2.64 and 6 at 2.70 Å) and 1 Sr at 3.06 Å", "Cu1": "8 Cu (4 at 2.43 and 4 at 2.45 Å), 2 Ni at 2.64 Å and 2 Sr at 3.29 Å [icosahedron]", "Cu2": "8 Cu at 2.43 to 2.68 Å, 2 Ni at 2.70 Å and 2 Sr at 3.10 Å [distorted icosahedron]", "Cu3": "8 Cu at 2.45 to 2.68 Å, 1 Ni at 2.62 Å and 3 Sr (1 at 3.14, 1 at 3.15 and 1 at 3.30 Å) [distorted icosahedron]"}, "shortest_distances_of_other_pairs_Å": {"Sr–Sr": 3.94}, "lowest_mixture_of_other_formulas": [{"formula": "SrNiCu12", "space_group": "Fm-3c", "share_of_atoms": 0.871, "formation_energy_eV_per_atom": -0.049, "structure_is_by_analogy": true}, {"formula": "Sr2Ni3", "space_group": "P-3m1", "share_of_atoms": 0.072, "formation_energy_eV_per_atom": -0.048, "structure_is_from": "OQMD"}, {"formula": "SrCu3", "space_group": "R-3m", "share_of_atoms": 0.057, "formation_energy_eV_per_atom": -0.062, "structure_is_from": "OQMD"}], "energy_above_that_mixture_meV_per_atom": 46}, "notes_on_the_results": {"notes": ["The relaxed crystal is itself among the listed phases, one from Alexandria.", "No lower state came from starting with parallel or opposed spins."]}, "run_times": {"relaxation_and_ground_state": ["The learned potential PET-OMat, first guess at the structure, which DFT may not use (19 atoms): 9 s on 4 vCPUs (AMD EPYC).", "r²SCAN single point, 7 runs (19 atoms): from 19 s (112 k-points, light settings) to 75 s (112 k-points, spin-polarised, light settings) on 4 vCPUs (Intel Xeon), summing to 5.8 min.", "r²SCAN single point, 4 runs: from 20 s (19 atoms, 400 k-points) to 85 s (38 atoms, 64 k-points, spin-polarised, light settings) on 16 vCPUs (Intel Xeon), summing to 2.9 min.", "r²SCAN relaxation (19 atoms, 175 k-points, 5 steps): 38 s on 16 vCPUs (Intel Xeon).", "r²SCAN single point with band energies (19 atoms, 175 k-points, bands at 98 k-points): 30 s on 16 vCPUs (Intel Xeon).", "Together these used 87 vCPU-minutes."]}}